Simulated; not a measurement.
{"material": "Tl(0001) on NbB(111) (CrB structure)", "family": "metal films on borides", "design": {"metal": "Tl(0001)", "substrate": "NbB(111)"}, "interface": "Tl(0001) on NbB(111) (CrB structure)", "metal_structure": "hcp", "model": "A clean film on a clean face, at 0 K. It is strained to a common cell with at least six of its atoms to a layer, and never to a smaller one or a multiple of that, even where the two lattices match, so it usually meets the face at many different sites. The work of adhesion is the work to part them, or twice the metal's surface energy if that is less. The contact angle follows from it by the Young–Dupré equation.", "method": "r²SCAN+rVV10 with PAW at 450 eV, in the DFT code. The learned potential PET-MAD searched for the face's reconstruction and the film's placing, and DFT relaxed the lowest that it found, with the ceramic's lower half held and the film's outer layers rigid. There is no dipole correction. Each material's crystal and surface energy, and an insulator's band edges, were calculated once beforehand, and aren't among this design's timed runs.", "check_against_measurements": {"summary": "The work of adhesion was compared with published wetting, mostly read at second hand (Samsonov 1973, Passerone 2006 and 2007, and others). Nearly all is of liquid drops, whose works were divided by 0.78, the median ratio of the liquids' measured tensions to the calculated surface energies. On 18 pairs, changes were 1.21 J/m² off, against 1.36 for predicting none. All 18 were calculated to wet fully, though 13 were measured at over 90°, perhaps on oxidised faces. Each value is then twice the metal's surface energy, whatever the substrate. With one disputed pair, Cu on TiB₂, the method is no better than predicting no change. The height is unchecked. Those pairs are all on TiB₂, ZrB₂ and HfB₂, so the other borides are unchecked, as are films of Sb, Bi and compounds.", "properties": {"work of adhesion": {"bar": "missed, with an error in a change of 1.21 J/m² where at most 0.45 was allowed, and 55% of signs right where 80% were needed", "least_change_taken_as_resolved": "1.3 J/m²"}}}, "work_of_adhesion_J_per_m2": 0.94, "work_to_part_J_per_m2": 1.64, "work_to_part_before_sides_relax_J_per_m2": 1.83, "work_to_part_by_PET_MAD_J_per_m2": 1.55, "contact_angle_degrees": 0, "metal_surface_energy_J_per_m2": 0.47, "ceramic_surface_energy_mean_of_both_faces_J_per_m2": 3.44, "first_layer_above_highest_ceramic_atom_angstrom": 2.33, "first_layer_to_nearest_ceramic_atom": {"Tl–B": {"least_angstrom": 2.51, "mean_angstrom": 2.82}, "Tl–Nb": {"least_angstrom": 2.92, "mean_angstrom": 3.03}}, "in_the_top_angstrom_of_a_cell_of_the_bare_face": "2 B and 2 Nb", "area_angstrom2": 82.4, "film_principal_strains": [0.0381, -0.0589], "angle_as_laid_between_film_shortest_in_plane_bond_and_face_shortest_repeat_degrees": 19.7, "k_mesh": [3, 3, 1], "crystals": ["NbB is indexed in Cmcm, with a = 3.293 Å, b = 8.729 Å, c = 3.163 Å, as DFT relaxed it. It started from the Crystallography Open Database's entry 1511254, which PET-MAD relaxed first."], "structure_relaxed_by_PET_MAD": {"cell_angstrom": [[-2.325, -8.831, 0.0], [8.168, -4.416, 0.0], [0.0, 0.0, 29.206]], "elements": ["B", "B", "B", "B", "Nb", "Nb", "Nb", "Nb", "Nb", "Nb", "Nb", "Nb", "B", "B", "B", "B", "B", "B", "B", "B", "Nb", "Nb", "Nb", "Nb", "Nb", "Nb", "Nb", "Nb", "B", "B", "B", "B", "B", "B", "B", "B", "Nb", "Nb", "Nb", "Nb", "Nb", "Nb", "Nb", "Nb", "B", "B", "B", "B", "B", "B", "B", "B", "Nb", "Nb", "Nb", "Nb", "Nb", "Nb", "Nb", "Nb", "B", "B", "B", "B", "Tl", "Tl", "Tl", "Tl", "Tl", "Tl", "Tl", "Tl", "Tl", "Tl", "Tl", "Tl", "Tl", "Tl", "Tl", "Tl", "Tl", "Tl", "Tl", "Tl", "Tl", "Tl", "Tl", "Tl", "Tl", "Tl", "Tl", "Tl", "Tl", "Tl", "Tl", "Tl"], "positions_angstrom": [[-1.087, -4.894, 5.5], [0.075, -0.478, 5.5], [3.578, -4.894, 5.5], [2.415, -9.309, 5.5], [2.348, -6.939, 5.596], [3.51, -2.523, 5.596], [7.013, -6.939, 5.596], [5.851, -11.354, 5.596], [0.044, -8.679, 6.088], [1.206, -4.263, 6.088], [4.709, -8.679, 6.088], [5.871, -4.263, 6.088], [-0.098, -6.29, 6.096], [1.065, -1.874, 6.096], [4.567, -6.29, 6.096], [3.405, -10.705, 6.096], [-1.067, -7.179, 7.583], [0.095, -2.763, 7.583], [3.598, -7.179, 7.583], [4.76, -2.763, 7.583], [-1.187, -4.783, 7.799], [-0.025, -0.367, 7.799], [3.478, -4.783, 7.799], [2.316, -9.198, 7.799], [1.188, -6.543, 8.24], [2.35, -2.128, 8.24], [5.853, -6.543, 8.24], [4.69, -10.959, 8.24], [-0.103, -8.564, 8.431], [1.059, -4.148, 8.431], [4.562, -8.564, 8.431], [5.724, -4.148, 8.431], [0.115, -5.052, 9.833], [-1.052, -9.466, 9.843], [4.778, -5.052, 9.849], [3.614, -9.469, 9.84], [-1.185, -7.068, 10.035], [-0.023, -2.652, 10.04], [3.481, -7.069, 10.039], [4.644, -2.656, 10.044], [1.203, -8.837, 10.43], [2.374, -4.423, 10.434], [5.868, -8.836, 10.44], [7.035, -4.421, 10.449], [1.074, -6.439, 10.653], [2.228, -2.02, 10.664], [5.736, -6.433, 10.668], [4.576, -10.856, 10.666], [0.14, -7.331, 12.081], [1.293, -2.929, 12.08], [4.806, -7.334, 12.08], [3.655, -11.765, 12.096], [-0.012, -4.961, 12.2], [-1.193, -9.363, 12.228], [4.648, -4.958, 12.242], [3.472, -9.384, 12.214], [2.345, -6.716, 12.668], [3.486, -2.286, 12.668], [7.012, -6.714, 12.684], [5.853, -11.112, 12.685], [1.11, -8.718, 12.707], [2.27, -4.306, 12.724], [5.783, -8.724, 12.732], [6.951, -4.305, 12.765], [9.26, -12.721, 15.2], [11.171, -15.801, 14.906], [6.053, -12.225, 15.358], [8.702, -18.334, 15.166], [12.021, -18.968, 15.337], [7.151, -15.473, 14.936], [10.258, -21.56, 14.982], [5.206, -18.124, 15.123], [8.931, -10.34, 18.074], [10.426, -13.71, 18.1], [13.74, -14.191, 17.934], [8.536, -16.406, 17.884], [11.857, -16.98, 18.013], [7.078, -13.143, 18.169], [9.955, -19.756, 18.093], [13.384, -20.323, 18.049], [9.772, -11.964, 20.948], [11.233, -15.276, 20.948], [6.419, -11.412, 20.948], [9.34, -18.036, 20.948], [12.694, -18.588, 20.948], [7.879, -14.724, 20.948], [10.801, -21.348, 20.948], [5.987, -17.484, 20.948], [8.167, -10.677, 23.706], [9.628, -13.988, 23.706], [12.982, -14.54, 23.706], [7.736, -16.748, 23.706], [11.089, -17.3, 23.706], [6.275, -13.436, 23.706], [9.196, -20.06, 23.706], [12.55, -20.612, 23.706]]}, "structure_relaxed_by_DFT": {"cell_angstrom": [[-2.325, -8.831, 0.0], [8.168, -4.416, 0.0], [0.0, 0.0, 29.206]], "elements": ["B", "B", "B", "B", "Nb", "Nb", "Nb", "Nb", "Nb", "Nb", "Nb", "Nb", "B", "B", "B", "B", "B", "B", "B", "B", "Nb", "Nb", "Nb", "Nb", "Nb", "Nb", "Nb", "Nb", "B", "B", "B", "B", "B", "B", "B", "B", "Nb", "Nb", "Nb", "Nb", "Nb", "Nb", "Nb", "Nb", "B", "B", "B", "B", "B", "B", "B", "B", "Nb", "Nb", "Nb", "Nb", "Nb", "Nb", "Nb", "Nb", "B", "B", "B", "B", "Tl", "Tl", "Tl", "Tl", "Tl", "Tl", "Tl", "Tl", "Tl", "Tl", "Tl", "Tl", "Tl", "Tl", "Tl", "Tl", "Tl", "Tl", "Tl", "Tl", "Tl", "Tl", "Tl", "Tl", "Tl", "Tl", "Tl", "Tl", "Tl", "Tl", "Tl", "Tl"], "positions_angstrom": [[-1.087, -4.894, 5.5], [0.075, -0.478, 5.5], [3.578, -4.894, 5.5], [2.415, -9.309, 5.5], [2.348, -6.939, 5.596], [3.51, -2.523, 5.596], [7.013, -6.939, 5.596], [5.851, -11.354, 5.596], [0.044, -8.679, 6.088], [1.206, -4.263, 6.088], [4.709, -8.679, 6.088], [5.871, -4.263, 6.088], [-0.098, -6.29, 6.096], [1.065, -1.874, 6.096], [4.567, -6.29, 6.096], [3.405, -10.705, 6.096], [-1.067, -7.179, 7.583], [0.095, -2.763, 7.583], [3.598, -7.179, 7.583], [4.76, -2.763, 7.583], [-1.187, -4.783, 7.799], [-0.025, -0.367, 7.799], [3.478, -4.783, 7.799], [2.316, -9.198, 7.799], [1.188, -6.543, 8.24], [2.35, -2.128, 8.24], [5.853, -6.543, 8.24], [4.69, -10.959, 8.24], [-0.103, -8.564, 8.431], [1.059, -4.148, 8.431], [4.562, -8.564, 8.431], [5.724, -4.148, 8.431], [0.11, -5.038, 9.806], [-1.056, -9.454, 9.821], [4.772, -5.04, 9.826], [3.612, -9.456, 9.818], [-1.191, -7.058, 10.006], [-0.029, -2.641, 10.01], [3.475, -7.061, 10.016], [4.636, -2.645, 10.021], [1.188, -8.808, 10.426], [2.357, -4.395, 10.426], [5.855, -8.806, 10.435], [7.015, -4.394, 10.436], [1.062, -6.416, 10.637], [2.219, -1.997, 10.648], [5.729, -6.41, 10.653], [4.565, -10.832, 10.647], [0.102, -7.303, 12.063], [1.261, -2.903, 12.064], [4.78, -7.294, 12.08], [3.627, -11.731, 12.086], [-0.021, -4.922, 12.159], [-1.2, -9.326, 12.194], [4.636, -4.921, 12.201], [3.466, -9.346, 12.18], [2.325, -6.678, 12.649], [3.474, -2.243, 12.652], [7.009, -6.673, 12.666], [5.846, -11.068, 12.652], [1.088, -8.677, 12.695], [2.255, -4.271, 12.7], [5.776, -8.679, 12.707], [6.943, -4.262, 12.735], [9.318, -12.573, 15.146], [11.262, -15.683, 14.831], [6.123, -12.179, 15.337], [8.757, -18.135, 15.094], [11.966, -18.871, 15.281], [7.1, -15.379, 14.877], [10.226, -21.435, 14.897], [5.166, -17.998, 15.067], [8.769, -10.483, 17.949], [10.289, -13.882, 17.909], [13.598, -14.302, 17.846], [8.345, -16.49, 17.847], [11.672, -17.082, 17.888], [6.924, -13.3, 18.073], [9.761, -19.874, 17.945], [13.19, -20.428, 17.998], [9.862, -11.945, 20.706], [11.323, -15.257, 20.706], [6.509, -11.393, 20.706], [9.43, -18.017, 20.706], [12.784, -18.569, 20.706], [7.97, -14.705, 20.706], [10.891, -21.328, 20.706], [6.077, -17.465, 20.706], [8.258, -10.658, 23.464], [9.718, -13.969, 23.464], [13.072, -14.521, 23.464], [7.826, -16.729, 23.464], [11.179, -17.281, 23.464], [6.365, -13.417, 23.464], [9.286, -20.041, 23.464], [12.64, -20.593, 23.464]]}, "work_of_adhesion_is_capped": "The calculated work to part is larger than the metal's own work of cohesion, so the work of adhesion is the latter. The work to part is the interface's, and a margin of under about 0.1 J/m² doesn't settle which would break first.", "run_times": ["search of a film's placings with PET-MAD (96 atoms): 41 s on 16 vCPUs (AMD EPYC).", "r²SCAN+rVV10 relaxation of a slab, 5 runs (32 to 96 atoms): 38 to 175 s each on 16 vCPUs (AMD EPYC, Intel Xeon)."]}